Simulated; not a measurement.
{"formula": "CuZn2AlSe4", "space_group": "I-42m", "property": "self-trapping of a carrier as a small polaron", "of": {"carrier": "electron"}, "method": {"name": "r²SCAN supercell at one k-point, searched from several distortions in PBEsol, with the carrier's self-interaction avoided by taking its energy from an orbital of the distorted, neutral cell and its forces from a run with a twentieth of it", "program": "VASP 6.6.1, with our DFT code for the permittivities", "known_error": "In 34 cases in oxides and halides, of which only three were free holes, it agreed with measurement on whether a carrier traps itself."}, "notes": ["A starting distortion around a single atom was calculated for Zn, and for no other element.", "The remaining notes are on the crystal's structure and ground state.", "r²SCAN puts Cu's and Ag's filled d levels too high, so such a compound's gap is typically 0.6 to 1.1 eV too narrow, and can close."], "structure": {"cell": {"a": 5.633, "c": 11.182}, "sites": [["Cu", "2a", 0, 0, 0], ["Zn", "4d", 0, 0.5, 0.25], ["Al", "2b", 0, 0, 0.5], ["Se", "8i", 0.2485, 0.2485, 0.3781]], "relaxed_in": "r²SCAN", "starting_structure": "a calculated one, made by putting other elements into a structure from the Materials Project or the Crystallography Open Database and relaxing it with the learned potential PET-OMat"}, "values": {"trapping_energy_eV": 0.0}, "ground_state": {"method": "r²SCAN", "program": "our DFT code", "energy_above_hull_meV_per_atom": 0, "magnetic_order": "none"}, "notes_on_the_results": {"notes": ["The supercell has 48 atoms, and its images lie 10.5 Å apart. In that cell, at one mean-value k-point, away from Γ, VASP relaxed two starting distortions with PBEsol, in which none bound the electron, and then the likeliest of them with r²SCAN. In r²SCAN, at that k-point, the undistorted cell's lowest empty orbital is 55% on Se, 31% on Zn, 7% on Al and 7% on Cu, counting only what lies within spheres about the atoms, which would miss much of it if it is s-like.", "No self-trapped electron was found. From the likeliest starting structure it spread too far to count as localised in both functionals, even when the forces that it exerts on the atoms were artificially increased. So the trapping energy is given as 0. A large polaron, wider than the cell, isn't ruled out."]}, "run_times": {"this_property": ["Our DFT code, r²SCAN single point (8 atoms, 75 k-points): 11 s on 4 vCPUs (AMD EPYC).", "Our DFT code, r²SCAN DFPT Γ-point phonons, permittivity and Born charges with their ground state (8 atoms, 147 k-points, further k-points of its own for the field's response): 46 s on 16 vCPUs (AMD EPYC).", "pydefect, finite-size charge corrections: 3 s on 4 vCPUs (AMD EPYC)."]}}